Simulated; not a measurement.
{"formula": "V2Co3B2", "space_group": "Cmmm", "property": "electric field gradients and quadrupole couplings", "method": {"name": "r²SCAN", "program": "dft", "known_error": "In our tests on 74 crystals, none a known magnet or with a U, 83 quadrupole couplings lay typically 10% from the measured ones, but small ones can be far off, and in four salts with nearly degenerate d orbitals Fe's Mössbauer splittings were mostly 1.6 to 3 times too large."}, "notes": ["The gradients are for atoms at rest. Vzz is the tensor's principal value of largest size. A coupling is the size of eQVzz/h, for the isotope's tabulated quadrupole moment Q (Stone, IAEA, INDC(NDS)-0833, 2021). A site's number counts its element's sites in the structure's order.", "The gradients are those of the magnetic state, whose order, uneven filling of the orbitals or slight distortion can give a site a gradient or an asymmetry that the structure's symmetry forbids. Where it makes a site's atoms differ, the largest is given. An NQR line leaves out the hyperfine field of that order, which would split it.", "The remaining notes are on the crystal's structure and ground state.", "r²SCAN puts the magnetic metals Cr, Fe and Co too low in energy beside many of their compounds, so one that has been made can seem unstable, most of all where that element is among its competing phases.", "r²SCAN can give a metal moments that are too large, or that the real one lacks, and can choose the wrong order."], "caution": "Some of these results are doubtful; see the notes after them.", "values": {"sites": {"V": {"Vzz_1e21_V_per_m2": 0.76, "asymmetry": 0.59, "isotope": "51V", "quadrupole_coupling_size_MHz": 0.949, "highest_NQR_line_MHz": 0.196}, "Co1": {"Vzz_1e21_V_per_m2": -4.63, "asymmetry": 0.18, "isotope": "59Co", "quadrupole_coupling_size_MHz": 47.0, "highest_NQR_line_MHz": 10.0}, "Co2": {"Vzz_1e21_V_per_m2": -7.26, "asymmetry": 0.01, "isotope": "59Co", "quadrupole_coupling_size_MHz": 73.8, "highest_NQR_line_MHz": 15.8}, "B": {"Vzz_1e21_V_per_m2": 0.04, "asymmetry": 0.34, "Vzz_axis": "along b", "isotope": "11B", "quadrupole_coupling_size_MHz": 0.042, "highest_NQR_line_MHz": 0.021}}}, "structure": {"cell": {"a": 2.931, "b": 15.468, "c": 3.022}, "sites": [["V", "4i", 0, 0.1736, 0], ["Co", "2a", 0, 0, 0], ["Co", "4j", 0, 0.4208, 0.5], ["B", "4j", 0, 0.2804, 0.5]], "relaxed_in": "r²SCAN", "starting_structure": "a calculated one from the Alexandria database"}, "ground_state": {"method": "r²SCAN", "program": "dft", "energy_above_hull_meV_per_atom": 86, "magnetic_order": "ferromagnetic"}, "notes_on_the_results": {"notes": ["By Löwdin's projections, B's p orbital along the axis of Vzz holds 0.98 electrons, and the two across it 0.91 each on average. These counts move charge from anions to cations, so they compare only between sites with like neighbours, and to about 0.03 electron. In our tests an imbalance of under 0.2 electron followed the gradient poorly.", "At V, Co1 and Co2, a coarser mesh of k-points may change the gradient by up to a quarter, or by 0.04 × 10²¹ V/m² where it is small."]}, "run_times": {"this_property": ["r²SCAN single point with electric field gradients, 2 runs (7 atoms, spin-polarised): 38 s (2,700 k-points) and 79 s (5,760 k-points) on 16 vCPUs (AMD EPYC).", "r²SCAN single point (7 atoms, 1,280 k-points, spin-polarised): 30 s on 16 vCPUs (AMD EPYC).", "Together these used 39 vCPU-minutes."]}}